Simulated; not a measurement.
{"formula": "Sr2BiInSe5", "space_group": "Cmc2_1", "property": "orbital make-up of the electronic states", "method": {"name": "r²SCAN+rVV10, with Löwdin's projections of the states", "program": "our DFT code", "known_error": "In our tests on 61 crystals, our DFT code and VASP agreed within 0.05 eV on a centre and 1 point on a share nine times in ten, but another choice of orbitals often changes a share by 10 to 60% of itself, and typically moves a centre by 0.1 eV, or by 0.3 for an early metal's d and 0.7 for a metal's p."}, "notes": ["Our DFT code projects the states on free atoms' orbitals, made orthogonal by Löwdin's method, and our own script averages over energy, so counts and shares are approximate.", "A shell's centre is the mean energy of the middle 80% of its filled states, over all its element's atoms, and its marks are the means around their 10% and 90% points. Its count includes its share of the bonds, so a formally empty shell has one too.", "Energies are from the valence-band top, and states are counted down to −17 eV. A shell may have gaps between its marks, so its centre is a mean and needn't be a level. Weight in a distant band can pull a mark far out, and the centre too.", "The shares of the highest filled and the lowest empty state are means over any states that are degenerate with them. Those within 0.3 eV can differ, since a flatter band nearby can outweigh that state.", "The rest of the states lies in shells that aren't named, such as most elements' outer s, or in no orbital, as between the atoms. Most metals' empty p shells aren't projected on, so their neighbours' counts and shares take in part of that weight.", "The empty d shell of Sr is projected on for the shares, and not for the counts.", "The d shell of Sr is wide enough to take in part of the neighbours' states, so its weight in the filled states can be too high.", "These states are calculated without spin–orbit coupling, which would split Bi 6p, In 5p and Se 4p.", "The remaining notes are on the crystal's structure and ground state.", "With spin–orbit coupling a gap in r²SCAN+rVV10 is usually too narrow, so it needn't be nearer the real one than the gap without."], "caution": "The crystal's structure or ground state is in some doubt; see the notes after the results.", "structure": {"cell": {"a": 4.209, "b": 18.587, "c": 12.927}, "sites": [["Sr", "4a", 0, 0.1114, 0], ["Sr", "4a", 0, 0.1281, 0.3684], ["Bi", "4a", 0, 0.216, 0.6588], ["In", "4a", 0, 0.4441, 0.2399], ["Se", "4a", 0, 0.045, 0.6226], ["Se", "4a", 0, 0.282, 0.0065], ["Se", "4a", 0, 0.3128, 0.3222], ["Se", "4a", 0, 0.3627, 0.6812], ["Se", "4a", 0, 0.494, 0.9143]], "relaxed_in": "r²SCAN+rVV10", "starting_structure": "a calculated one from the Alexandria database"}, "values": {"filled_shells": {"Bi 6s": {"electrons_per_atom": 2.0, "centre_eV": -10.02, "lower_mark_eV": -13.3, "upper_mark_eV": -3.1}, "Bi 6p": {"electrons_per_atom": 2.3, "centre_eV": null, "lower_mark_eV": null, "upper_mark_eV": -1.8}, "In 5s": {"electrons_per_atom": 1.0, "centre_eV": -6.12, "lower_mark_eV": -12.7, "upper_mark_eV": -3.6}, "In 5p": {"electrons_per_atom": 1.7, "centre_eV": null, "lower_mark_eV": null, "upper_mark_eV": -1.4}, "Se 4p": {"electrons_per_atom": 4.9, "centre_eV": -1.97, "lower_mark_eV": -4.1, "upper_mark_eV": -0.7}}, "shares_within_0.3_eV_of_the_valence_band_top_percent": {"Se 4p": 82, "Bi 6s": 9, "Sr 4d": 3, "Bi 6p": 2, "In 5p": 1, "the rest": 2}, "shares_within_0.3_eV_of_the_conduction_band_bottom_percent": {"In 5s": 37, "Se 4p": 27, "In 5p": 8, "Bi 6p": 7, "Sr 4d": 4, "the rest": 17}, "shares_of_the_highest_filled_state_percent": {"Se 4p": 82, "Bi 6s": 11, "Sr 4d": 2, "Bi 6p": 1, "In 5p": 1, "the rest": 2}, "shares_of_the_lowest_empty_state_percent": {"In 5s": 41, "Se 4p": 25, "In 5p": 7, "Bi 6p": 5, "Sr 4d": 4, "the rest": 19}}, "ground_state": {"method": "r²SCAN+rVV10", "program": "our DFT code", "energy_above_hull_meV_per_atom": 0, "magnetic_order": "none"}, "notes_on_the_results": {"notes": ["Part of Bi 6p lies far down, among the s bands, which pull its lower mark down to −10.6 eV, and can pull its centre too, which comes out at −3.83 eV, so neither is given as a value.", "Part of In 5p lies far down, among the s bands, which pull its lower mark down to −12.6 eV, and can pull its centre too, which comes out at −5.45 eV, so neither is given as a value.", "The remaining notes are on the crystal's structure and ground state.", "Spin–orbit coupling narrows the gap in r²SCAN+rVV10 little, if at all. In our tests on such compounds of Pb, Bi or Po, that gap was typically 20 to 30% narrower than HSE06's, which may itself be too wide."]}, "run_times": {"this_property": ["Our DFT code, r²SCAN+rVV10 single point with density of states, 2 runs (18 atoms, 108 k-points, 980-point k-mesh for the density of states): 3.2 to 3.5 min each on 16 vCPUs (AMD EPYC).", "Of these, the runs added for the analysis of the shells (methods run: r²SCAN+rVV10) used 52 vCPU-minutes.", "Of these, the runs added for the analysis of the band edges (methods run: r²SCAN+rVV10) used 57 vCPU-minutes.", "A calculation may also rest on runs that weren't added for it."]}}